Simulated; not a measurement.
{"step": "Co(acac)3* → Co(acac)2* + acac*", "covered_by": "Cl*, 8 in the cell, or 5.4 a nm²", "abbreviations": {"acac": "acetylacetonate, C5H7O2"}, "face": "CoSi₂(111)", "about": "Part of a network of reactions for the thermal atomic layer deposition of CoSi2 on itself. The slab was cut from the crystal at rev-vdW-DF2's lattice (a = 5.349 Å), and is 10.7 Å thick, with its lowest 50% of atoms held and Si outermost. In rev-vdW-DF2 it had the lowest surface energy of 18 endings of 9 low-index faces that aren't polar, each in its smallest cell, at chemical potentials midway between those of the film's equilibria with its two neighbouring solids. In rev-vdW-DF2's tests of this slab with Cl, CO and an adatom, a finer k-mesh than the energies' moved an energy of adsorption by up to 0.02 eV (1.6%), a wider cell (where the site was the same) by 0.01 eV (1.2%), and more held layers by 0.09 eV (7.5%), where the percentages are of those energies' mean size.", "method": "Plane-wave PAW DFT in our DFT code. rev-vdW-DF2 made the structures and vibrations, from starts that learned potentials proposed, and r²SCAN+rVV10, optB88-vdW and RPBE are single points on those structures. optB88-vdW is close kin to rev-vdW-DF2, so their agreement shows little. RPBE has no dispersion, so it binds large fragments too weakly, to the slab and to each other. A star marks what is adsorbed. Energies are electronic, with no zero-point energy unless they say so. PET-MAD ran with D3 dispersion. The slab is Co48Si96, with its lowest 72 atoms held, in a cell of 1.49 nm² by 32.5 Å, with a dipole correction. Its k-mesh is 2×2 shifted for structures and 3×3 shifted for energies, which are extrapolated from a Gaussian smearing of 0.2 eV. Each energy had a search for lower electronic states. rev-vdW-DF2's also tested for a magnet, and the other methods have spin only where it found one. In a bond or a structure the slab's atoms are marked (s) and the layer's (l), and z is from the slab's highest atom under the layer alone. Atoms count as bonded within 1.22 times the sum of their covalent radii plus 0.1 Å, and hollows of different stacking aren't told apart. Wavenumbers are with the slab held still, so by the reduced mass the stretch of a bond to one of its atoms is too low, by up to about half where that atom is much the lighter. The layer is held still too, so the stretch of a heavy atom's bond to one of its light atoms can be several times too low. The layer's copies are spectators, and whatever the equation names is added to them. Every structure has that same count, which stay whole on the slab but are arranged anew, and its energy is taken against the layer alone, as its own search arranged it, which needn't be the lowest way. What is added can squeeze the spectators into the rest of a small cell, which can cost more than on a wide face at this coverage. Only a metal atom that is added, bare or in a complex, may bond to spectators, and not if one of its ligands is their like. Any other bond to one counts as another species, and so as another step. Whether such a layer would form, or last at a process's temperature, isn't tested here. Each reactant and product is at its lowest found, in a cell of its own with the whole layer. But Co(acac)3* was sought by landing the free molecule, so a lower form may lie behind a barrier. A path may pass through such a form, and the values still count from the given one.", "the_layer_alone_in_rev-vdW-DF2": {"copies_by_their_bonds": {"Cl to 1 Co and 1 Si": 7, "Cl to 1 Si": 1}}, "search": "The learned potential PET-MAD began 64 scans, tried tops in 96 further arrangements of the spectators, and refined the lowest. Another search began from a low pose of Co(acac)3* that DFT had relaxed, and DFT also tried pulling that apart. DFT tried only the lowest few paths, and a lower one may exist. Moves between sites, of the spectators too, are taken to be faster than the step.", "known_errors": ["Against 15 barriers of small molecules on Ru, Rh, Ir and NiAl, derived from measurements (three are those of functionals that match molecular beams, one of them RPBE), the mean absolute error was 0.41 eV (46% of the mean size) in rev-vdW-DF2, 0.50 (55%) in r²SCAN+rVV10, 0.35 (39%) in optB88-vdW and 0.16 (18%) in RPBE. On average rev-vdW-DF2 put the 7 from the gas 0.56 eV (77%) too low, the 5 splittings on the surface 0.29 eV (31%) too low and the 3 recombinations 0.28 eV (22%) too high. In rev-vdW-DF2, 29 differences between them of over 0.2 eV (0.87 on average) were 58% off, and 86% had the right sign. So rev-vdW-DF2 missed our pass mark (0.2 eV and 25%, with differences under 50% off and 85% right in sign). RPBE met it. Trends between faces are barely tested. No measured case had a halogen, a precursor or a large ligand, or was on Mo or a silicide.", "In all 26 whole reactions that were checked against tabulated enthalpies (of metal halides, carbonyls and RuO₄), all four methods put the way from the gaseous precursor to the film too far uphill, by a mean 1.6 to 1.9 eV a molecule (47% to 57% of the mean size). Their spread doesn't show this error, and how it's shared among the steps is unknown.", "That check is of clean faces. Among spectators only two values were checked, water's binding among O on Ru and CO's barrier to burning among O on Rh (with 0.44 of a layer, against the measured 0.5), and the mean absolute error was 0.18 eV (20% of the mean size) in rev-vdW-DF2, 0.33 (37%) in r²SCAN+rVV10, 0.18 (21%) in optB88-vdW and 0.27 (30%) in RPBE. These are too few for a pass.", "A lower arrangement may exist. A fragment that is no step's reactant has seldom had such a start.", "Of 161 random states and tops on covered faces, a search twice as long from another seed found one lower by over 0.1 eV for 29 (18%), by 1.12 eV at most, and only a higher one for 25. It found one for 1 of the 2 that had none.", "In 14 random cases with no spin in the narrower cells, VASP's r²SCAN+rVV10 gave the saddles' heights over their two ends within 0.008 eV of this program's on average (1.0% of their mean size), and 0.04 eV at worst."], "outcome": "The top is a saddle that was converged on DFT's forces, with a negative curvature along its mode. DFT relaxations from its two sides gave the structures before and after it. Those could stop at 0.05 eV/Å, so either may be a shelf and no true minimum. It's the highest point of a path of several stages, not all of which DFT followed. The reactants are still whole on both sides of this saddle, so it only changes how they're bound. A further search went on from there towards the products, and its top lies 0.19 eV lower in rev-vdW-DF2.", "top_above_the_reactants_eV": {"covered": {"rev-vdW-DF2": 0.85, "r²SCAN+rVV10": 0.96, "optB88-vdW": 0.77, "RPBE": 0.27, "range": "0.69 eV, 97% of their mean size (0.19 eV without RPBE)"}, "clean": {"rev-vdW-DF2": 0.71, "r²SCAN+rVV10": 1.0, "optB88-vdW": 0.58, "RPBE": 0.05}}, "top_above_the_free_molecule_eV": {"covered": {"rev-vdW-DF2": -0.21, "r²SCAN+rVV10": -0.11, "optB88-vdW": -0.66, "RPBE": 2.38, "range": "3.04 eV, 362% of their mean size (0.55 eV without RPBE)", "signs": "differ, but only by RPBE's"}, "clean": {"rev-vdW-DF2": -0.22, "r²SCAN+rVV10": -0.28, "optB88-vdW": -0.5, "RPBE": 1.59}}, "rates": {"about": "By transition-state theory, at kT/h over the highest in free energy of the top and the two sides, with no tunnelling, diffusion or count of equivalent paths. Where two fragments meet, a constant is per site, and is to be multiplied by both coverages. The adsorbate's atoms vibrate harmonically on a rigid slab, with imaginary modes and those under 50 cm⁻¹ raised to that, which understates the entropy of what is loosely bound. They leave out the layer's own vibrations and the entropy of its arrangements. The products apart have no energy here, so no rise to them is counted.", "°C": [200, 300, 400], "forward": {"rev-vdW-DF2_zero_point_change_to_the_top_eV": -0.01, "rev-vdW-DF2_prefactor_over_the_top_at_300_°C_per_s": "4.7e+13", "log10_rate_constant_per_s": {"rev-vdW-DF2": [4.6, 6.2, 7.4], "r²SCAN+rVV10": [3.4, 5.3, 6.6], "optB88-vdW": [5.4, 6.9, 8.0], "RPBE": [10.8, 11.4, 11.8], "range": [7.4, 6.1, 5.2], "range_without_RPBE": [2.0, 1.6, 1.4]}}, "from_the_gas": {"about": "Of an ideal gas that is trapped at every collision, and then either leaves or takes this step, on 15 sites a nm². It assumes a free way to where the path begins, which may be a ready hole in the layer, so the real chance may be orders of magnitude lower.", "collisions_per_site_and_s_at_10_Pa": [4300.0, 3900.0, 3600.0], "log10_chance_per_collision_if_the_way_in_is_free": {"rev-vdW-DF2": [-6.1, -6.4, -6.5], "r²SCAN+rVV10": [-7.1, -7.2, -7.2], "optB88-vdW": [-1.3, -2.4, -3.1], "RPBE": [-33.7, -29.1, -25.9], "range": [32.4, 26.7, 22.8], "range_without_RPBE": [5.8, 4.8, 4.1]}}}, "in_rev-vdW-DF2": {"apart": {"Co(acac)3*": "C to 1 Si; C to 1 Co; O to 1 Si", "Co(acac)2*": "Co to 2 Co and 4 Si; O to 1 Si (×2)"}, "along_the_path": {"before": {"eV_against_the_top_on_the_structures_mesh": -0.44, "parting_Co1–O29_Å": 1.89, "bonded": "it lies clear of the slab"}, "top": {"eV_against_the_top_on_the_structures_mesh": 0.0, "parting_Co1–O29_Å": 1.91, "bonded": "O to 1 Si"}, "after": {"eV_against_the_top_on_the_structures_mesh": -0.09, "parting_Co1–O29_Å": 1.92, "bonded": "O to 1 Si"}}, "at_the_top": {"bonds_to_the_slab_Å": {"O21–Si(s)": [2.22]}, "own_bonds_Å": {"C2–C6": 1.5, "Co1–O7": 1.87, "C6–O7": 1.28, "C6–C8": 1.4, "C8–C10": 1.4, "C10–C11": 1.51, "Co1–O15": 1.9, "C10–O15": 1.28, "C16–C20": 1.49, "Co1–O21": 2.12, "C20–O21": 1.34, "C20–C22": 1.38, "C22–C24": 1.42, "C24–C25": 1.5, "Co1–O29": 1.91, "C24–O29": 1.27, "C30–C34": 1.49, "Co1–O35": 1.9, "C34–O35": 1.28, "C34–C36": 1.41, "C36–C38": 1.39, "C38–C39": 1.51, "Co1–O43": 1.86, "C38–O43": 1.28}, "bader_charge_e": -0.04, "bader_charges_e": {"Co1": 1.41, "C2": 0.01, "C6": 0.73, "O7": -1.06, "C8": -0.04, "C10": 0.75, "C11": 0.02, "O15": -1.06, "C16": 0.0, "C20": 0.63, "O21": -1.14, "C22": -0.04, "C24": 0.79, "C25": 0.01, "O29": -1.05, "C30": -0.01, "C34": 0.75, "O35": -1.05, "C36": -0.04, "C38": 0.72, "C39": 0.03, "O43": -1.03}, "work_function_eV": {"the_layer_alone": 5.09, "with_it": 3.96}, "wavenumbers_cm-1": "44i 28 39 41 46 58 67 74 79 83 86 87 108 109 113 143 157 163 170 176 180 183 203 210 220 232 238 248 254 266 287 290 303 351 369 374 399 430 434 440 458 461 526 542 543 554 618 627 644 652 655 669 680 689 738 760 761 902 929 936 937 939 955 991 995 997 1002 1007 1010 1012 1012 1015 1016 1017 1022 1156 1178 1188 1245 1266 1271 1326 1332 1337 1341 1344 1345 1346 1387 1391 1393 1399 1402 1406 1413 1416 1418 1421 1424 1427 1441 1449 1498 1509 1516 1535 1544 1554 2897 2930 2940 2940 2948 2956 2993 2994 2995 3009 3010 3013 3043 3049 3050 3050 3054 3055 3091 3116 3120", "to_the_nearest_spectators_Å": ["H33–Cl(l) 2.62", "H19–Cl(l) 2.80", "H28–Cl(l) 2.88"], "structure_Å": "Co1 0.00 0.00 3.90; C2 -2.52 -3.27 3.67; H3 -2.59 -3.37 2.58; H4 -1.76 -4.00 3.99; H5 -3.48 -3.51 4.13; C6 -2.05 -1.88 4.02; O7 -1.00 -1.50 3.40; C8 -2.76 -1.10 4.95; H9 -3.66 -1.53 5.38; C10 -2.43 0.22 5.28; C11 -3.36 1.03 6.14; H12 -2.78 1.57 6.90; H13 -3.86 1.79 5.51; H14 -4.12 0.41 6.62; O15 -1.38 0.85 4.88; C16 -2.23 3.08 2.85; H17 -2.53 3.30 1.82; H18 -2.30 4.00 3.45; H19 -2.94 2.33 3.23; C20 -0.87 2.48 2.91; O21 -0.72 1.27 2.36; C22 0.15 3.14 3.54; H23 0.01 4.20 3.76; C24 1.30 2.52 4.10; C25 2.52 3.31 4.44; H26 2.29 4.38 4.54; H27 2.99 2.93 5.36; H28 3.25 3.20 3.62; O29 1.33 1.28 4.38; C30 3.37 -2.11 2.67; H31 2.99 -2.58 1.75; H32 4.00 -2.83 3.21; H33 3.97 -1.24 2.37; C34 2.22 -1.64 3.50; O35 1.43 -0.80 2.94; C36 2.12 -2.15 4.80; H37 2.85 -2.89 5.11; C38 1.19 -1.72 5.75; C39 1.17 -2.29 7.14; H40 1.31 -1.48 7.87; H41 1.96 -3.04 7.28; H42 0.19 -2.75 7.33; O43 0.30 -0.83 5.54; Si(s) -1.02 1.38 0.16; Cl(l) 4.88 1.20 2.12; Cl(l) -5.20 2.25 1.59; Cl(l) 5.04 4.86 2.08"}}, "notes": ["Co(acac)2* is bound differently on the clean face (Co to 1 Si; C to 1 Si (×2); O to 1 Co and 1 Si), so the two faces' values are of unlike states.", "On the clean face, the reactants are still whole on both sides of the saddle, so it only changes how they're bound. ", "In RPBE the reactant lies above the free molecule at this structure, so barriers and rates from that state mean little there."], "run_times": ["a search for a fragment's layers with the learned potential PET-MAD (168 atoms): 7,749 s on 16 vCPUs (AMD EPYC).", "anneals by molecular dynamics, and relaxations with a learned potential, and not DFT (152 atoms): 114 s on one shared H100.", "relaxations with a learned potential, and not DFT (152 atoms): 2 s on one shared H100.", "rev-vdW-DF2 relaxation of a slab in our DFT code, 4 runs (152 atoms): 108 to 217 s each on 16 vCPUs (AMD EPYC, Intel Xeon).", "rev-vdW-DF2 single point on a slab in our DFT code, with a search for lower electronic states, 3 runs (152 atoms): 64 to 1,199 s each on 16 vCPUs (AMD EPYC, Intel Xeon).", "a search for a fragment's poses with the learned potential PET-MAD (187 atoms): 3,023 s on 16 vCPUs (AMD EPYC).", "a search for a step's saddles with the learned potential PET-MAD, 4 runs (187 to 195 atoms): 6,855 to 14,610 s each on 16 vCPUs (AMD EPYC, Intel Xeon).", "a search for a fragment's poses among spectators with the learned potential PET-MAD (195 atoms): 1,145 s on 16 vCPUs (AMD EPYC).", "rev-vdW-DF2 search for a saddle and its ends in our DFT code, with the learned potential PET-MAD choosing the steps, 4 runs (195 atoms): 2,733 to 7,267 s each on 16 vCPUs (AMD EPYC, Intel Xeon).", "r²SCAN+rVV10 single point on a slab in our DFT code, with a search for lower electronic states, 2 runs (152 to 195 atoms): 418 to 598 s each on 16 vCPUs (AMD EPYC, Intel Xeon).", "optB88-vdW single point on a slab in our DFT code, with a search for lower electronic states, 2 runs (152 to 195 atoms): 128 to 191 s each on 16 vCPUs (AMD EPYC, Intel Xeon).", "RPBE single point on a slab in our DFT code, with a search for lower electronic states, 2 runs (152 to 195 atoms): 98 to 183 s each on 16 vCPUs (AMD EPYC, Intel Xeon).", "a run of our DFT code that needed more memory (195 atoms): 1,472 s on 16 vCPUs (Intel Xeon).", "rev-vdW-DF2 single point on a slab in our DFT code, with a search for lower electronic states (195 atoms): 1,497 s on 32 vCPUs (Intel Xeon).", "rev-vdW-DF2 force constants of an adsorbate by finite differences in our DFT code, 8 runs (195 atoms): 1,523 to 4,234 s each on 16 vCPUs (Intel Xeon)."]}